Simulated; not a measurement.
{"fragment": "tmeda", "formula": "C6H16N2", "abbreviations": {"tmeda": "tetramethylethylenediamine, C6H16N2"}, "face": "NiSi(111)", "about": "Part of a network of reactions for the thermal atomic layer deposition of NiSi on itself. The slab was cut from the crystal at rev-vdW-DF2's lattice (a = 5.156, b = 3.364, c = 5.600 Å), and is 8.2 Å thick, with its lowest 57% of atoms held and Ni and Si outermost. In rev-vdW-DF2 it had the lowest surface energy, by only 1 to 3%, of 39 endings of 9 low-index faces that aren't polar, each in its smallest cell, at chemical potentials midway between those of the film's equilibria with its two neighbouring solids. In rev-vdW-DF2's tests of this slab with Cl, CO and an adatom, a finer k-mesh than the energies' moved an energy of adsorption by up to 0.01 eV (0.8%), a wider cell (where the site was the same) by 0.009 eV (0.7%), and more held layers by 0.03 eV (2.3%), where the percentages are of those energies' mean size.", "method": "Plane-wave PAW DFT. rev-vdW-DF2 made the structures and vibrations, from starts that learned potentials proposed, and r²SCAN+rVV10, optB88-vdW and RPBE are single points on those structures. optB88-vdW is close kin to rev-vdW-DF2, so their agreement shows little, and RPBE has no dispersion, so it binds large fragments too weakly. A star marks what is adsorbed. Each fragment is alone in its cell on a clean face, where a film that grows is crowded and rough. Energies are electronic, with no zero-point energy unless they say so. The slab is Ni42Si48, with its lowest 51 atoms held, in a cell of 1.16 nm² by 25 Å, with a dipole correction. Its k-mesh is 2×2 shifted for structures and 3×3 shifted for energies, which are extrapolated from a Gaussian smearing of 0.2 eV. Each energy had a search for lower electronic states. rev-vdW-DF2's also tested for a magnet, and the other methods have spin only where it found one. Free molecules and solids were relaxed in rev-vdW-DF2 too, in cells and meshes of their own, and each method has one cutoff for them and the slab. Atoms count as bonded within 1.22 times the sum of their covalent radii plus 0.1 Å, and hollows of different stacking aren't told apart. Wavenumbers are with the slab held still, so by the reduced mass the stretch of a bond to one of its atoms is too low, by up to about half where that atom is much the lighter.", "search": "The learned potential PET-MAD relaxed 112 starts, which were made by docking it at random sites. It then tried 96 changes to the lowest. Another learned potential relaxed 144 more starts. DFT relaxed 5 of the proposed structures.", "known_errors": ["Against 9 binding energies of H, O and small molecules on Ru, Rh and Ir, derived from measurements, the mean absolute error was 0.33 eV (29% of the mean size) in rev-vdW-DF2, 0.49 (43%) in r²SCAN+rVV10, 0.33 (29%) in optB88-vdW and 0.29 (25%) in RPBE. In rev-vdW-DF2, all of them were too strong. RPBE's error is mostly that of NH₃ and two alkanes, which it binds too weakly or not at all. In rev-vdW-DF2, 7 differences between them of over 0.2 eV (0.61 on average) were 25% off, and 100% had the right sign. So rev-vdW-DF2 missed our pass mark (0.2 eV and 25%, with differences under 50% off and 85% right in sign). Trends between faces are barely tested. No measured case had a halogen, a precursor or a large ligand, or was on Mo or a compound.", "A random 75 early fragments were searched again, about three times as hard and from another seed. In rev-vdW-DF2 that found a state over 0.1 eV lower (3% of a mean formation energy) in 6 of them, by at most 0.8 eV. The larger ones among them had had about 50 to 65 starts on PET-MAD, where later ones have 112."], "adsorption_energy_eV": {"reaction": "tmeda(g) → tmeda*", "rev-vdW-DF2": -1.73, "r²SCAN+rVV10": -1.97, "optB88-vdW": -1.78, "RPBE": 0.08, "range": "2.05 eV, 147% of their mean size (0.24 eV without RPBE)", "signs": "differ, but only by RPBE's"}, "formation_energy_eV": {"reaction": "6 CH4(g) + 2 NH3(g) → tmeda* + 7 H2(g)", "rev-vdW-DF2": 4.02, "r²SCAN+rVV10": 4.51, "optB88-vdW": 3.93, "RPBE": 7.24, "range": "3.31 eV, 67% of their mean size (0.58 eV without RPBE)", "signs": "agree"}, "desorption": {"about": "Whole, by detailed balance with an ideal gas, assuming that every collision sticks with no barrier, on 15 sites a nm². It may react sooner. The adsorbate's atoms vibrate harmonically on a rigid slab, with imaginary modes and those under 50 cm⁻¹ raised to that, which understates the entropy of what is loosely bound.", "°C": [200, 300, 400], "rev-vdW-DF2_zero_point_change_on_adsorbing_eV": 0.1, "free_energy_of_adsorption_at_10_Pa_eV": {"rev-vdW-DF2": [-0.16, 0.15, 0.45], "r²SCAN+rVV10": [-0.41, -0.1, 0.2], "optB88-vdW": [-0.21, 0.09, 0.39]}, "log10_rate_constant_per_s": {"rev-vdW-DF2": [2.2, 5.1, 7.2], "r²SCAN+rVV10": [-0.4, 2.9, 5.3], "optB88-vdW": [1.6, 4.6, 6.7], "range": [2.6, 2.2, 1.9]}, "unbound_at_this_structure_or_too_weakly_bound_for_a_rate_in": ["RPBE"]}, "in_rev-vdW-DF2": {"bonded": "N to 1 Si (×2)", "bonds_to_the_slab_Å": {"N5–Si(s)": [2.11], "N16–Si(s)": [2.27]}, "own_bonds_Å": {"C1–N5": 1.49, "N5–C6": 1.49, "N5–C10": 1.5, "C10–C13": 1.53, "C13–N16": 1.49, "N16–C17": 1.48, "N16–C21": 1.48}, "bader_charge_e": -0.02, "bader_charges_e": {"C1": 0.27, "N5": -1.08, "C6": 0.26, "C10": 0.27, "C13": 0.28, "N16": -1.01, "C17": 0.28, "C21": 0.28}, "work_function_eV": {"clean": 4.92, "with_it": 3.01}, "largest_move_of_a_slab_atom_Å": 0.15, "wavenumbers_cm-1": "67 82 92 124 143 168 194 216 231 250 264 286 305 313 326 350 416 447 453 478 519 772 784 853 950 972 994 1009 1017 1059 1073 1084 1122 1141 1164 1168 1210 1221 1288 1307 1342 1374 1382 1389 1402 1409 1415 1416 1419 1425 1430 1435 1440 1441 1454 1457 2886 2891 2898 2904 2914 2918 2922 2949 2990 2994 2998 3004 3029 3029 3030 3032", "poses_and_their_eV_above_it_on_the_structures_mesh": [["N to 1 Si (×2)", 0.0], ["N to 1 Si (×2)", 0.12], ["N to 1 Si", 0.2], ["N to 1 Si", 0.29]], "structure_Å": "C1 0.00 0.00 2.46; H2 0.32 0.99 2.09; H3 -0.10 0.03 3.56; H4 -0.96 -0.24 1.99; N5 1.04 -1.00 2.08; C6 2.35 -0.51 2.58; H7 2.61 0.44 2.09; H8 3.13 -1.25 2.34; H9 2.29 -0.37 3.68; C10 0.81 -2.34 2.71; H11 1.15 -2.26 3.76; H12 1.49 -3.03 2.18; C13 -0.63 -2.86 2.69; H14 -1.28 -2.22 2.06; H15 -1.05 -2.84 3.71; N16 -0.77 -4.24 2.15; C17 0.17 -5.18 2.79; H18 0.09 -5.10 3.89; H19 1.20 -4.99 2.46; H20 -0.10 -6.20 2.48; C21 -2.16 -4.69 2.43; H22 -2.31 -4.76 3.52; H23 -2.87 -3.97 2.00; H24 -2.32 -5.67 1.97; Si(s) 1.24 -1.20 -0.01; Si(s) -0.40 -4.15 -0.09"}, "run_times": ["a search for a fragment's poses with the learned potential PET-MAD (114 atoms): 1,060 s on 16 vCPUs (AMD EPYC).", "relaxations with a learned potential, and not DFT (114 atoms): 38 s on one shared H100.", "rev-vdW-DF2 relaxation of a slab, 6 runs (90 to 114 atoms): 40 to 622 s each on 16 vCPUs (AMD EPYC).", "rev-vdW-DF2 single point on a slab, with a search for lower electronic states, 3 runs (90 to 114 atoms): 27 to 470 s each on 16 vCPUs (AMD EPYC).", "r²SCAN+rVV10 single point on a slab, with a search for lower electronic states, 2 runs (90 to 114 atoms): 126 to 282 s each on 16 vCPUs (AMD EPYC, Intel Xeon).", "optB88-vdW single point on a slab, with a search for lower electronic states, 2 runs (90 to 114 atoms): 44 to 89 s each on 16 vCPUs (AMD EPYC).", "RPBE single point on a slab, with a search for lower electronic states, 2 runs (90 to 114 atoms): 29 to 124 s each on 16 vCPUs (AMD EPYC).", "rev-vdW-DF2 force constants of an adsorbate by finite differences in the DFT code, 4 runs (114 atoms): 514 to 1,343 s each on 16 vCPUs (AMD EPYC, Intel Xeon)."]}